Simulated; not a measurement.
{"formula": "Ga2O3", "space_group": "C2/m", "property": "the gap and the moments in a hybrid functional", "method": {"name": "a hybrid functional, starting from the crystal as relaxed in r²SCAN", "program": "dft", "settings": {"hybrid": "PBE0"}, "run_in": "PBE0", "as_run": ["The DFT code calculated the crystal as relaxed in r²SCAN, with no atom moved, in PBE0, which has 25% exact exchange at every range, with the rest of exchange and correlation from PBE."], "in_general": "Bands and any moments are made self-consistent in the hybrid from the ground state's magnetic order, with atoms held and without spin–orbit coupling. The less a crystal screens, the more exact exchange it needs. In our tests against 125 nonmagnetic solids' measured gaps, HSE06 was mostly nearer where PBE0 gave under 5 eV, which averaged 0.5 too wide. PBE0 was nearer above. Beyond 6.5 eV both fell short. The DFT code gives the levels and the moments, and our own scripts find the band edges among them."}, "notes": ["The DFT code calculated the crystal as relaxed in r²SCAN, with no atom moved, in PBE0, which has 25% exact exchange at every range, with the rest of exchange and correlation from PBE."], "structure": {"cell": {"a": 12.257, "b": 3.039, "c": 5.808, "beta": 103.8}, "sites": [["Ga", "4i", 0.0905, 0, 0.2948], ["Ga", "4i", 0.3413, 0, 0.1855], ["O", "4i", 0.1642, 0, 0.6091], ["O", "4i", 0.1733, 0, 0.0635], ["O", "4i", 0.4963, 0, 0.7562]], "relaxed_in": "r²SCAN", "starting_structure": "a measured one from the Crystallography Open Database"}, "values": {"band_gap_by_PBE0_in_eV": 4.9}, "notes_on_the_results": {"notes": ["Band gap (PBE0): 4.90 eV, direct, at Γ. The valence bands are as high at a point near k = (1, 0.1, −0.5), to within 0.01 eV. r²SCAN's own gap is 3.02 eV, and its least direct gap is 3.05 eV. Here k is in the reciprocal axes of the conventional cell."]}, "run_times": {"this_calculation": ["PBE0 single point with band energies (10 atoms, 72 k-points, bands at 5 k-points): 40 s on 16 vCPUs (Intel Xeon)."]}}